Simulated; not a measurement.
{"formula": "SrMn7O12", "space_group": "Im-3", "property": "Bader charges", "method": {"name": "r²SCAN+U (U = 1.7 eV on Mn), with Bader's analysis of the density", "program": "our DFT code", "known_error": "In our tests on over 100 crystals, our DFT code's and VASP's mean charges of an element differed by 0.01 e in the median, and by about 0.3 e at most, in perchlorates, where our DFT code's match a calculation with all the electrons."}, "notes": ["Sites are numbered by element in the order of the structure's list, and are given only where an element's atoms differ by 0.05 e or more.", "A Bader charge is not an oxidation state: in a salt it's usually smaller, and in an alloy it also counts how the atoms share the space.", "Our own script averages the atoms' charges, and gives any maximum of the density on a bond between two like atoms of a non-metal or metalloid to those atoms.", "Electrons between the atoms, as in an electride, count as an atom's unless the density has a maximum there.", "The remaining notes are on the crystal's structure and ground state.", "r²SCAN+U can choose the wrong magnetic order, or give one to a crystal that really has none."], "caution": "The crystal's structure or ground state is in some doubt; see the notes after the results.", "structure": {"cell": {"a": 7.426}, "sites": [["Sr", "2a", 0, 0, 0], ["Mn", "6b", 0, 0.5, 0.5], ["Mn", "8c", 0.25, 0.25, 0.25], ["O", "24g", 0, 0.1799, 0.3116]], "relaxed_in": "r²SCAN+U (U = 1.7 eV on Mn)", "starting_structure": "a calculated one from the Materials Project"}, "values": {"mean_charges_e": {"Sr": 1.61, "Mn": 1.84, "O": -1.21}, "charges_of_unlike_sites_e": {"Mn1": 1.81, "Mn2": 1.87}, "mean_basin_volumes_Å3": {"Sr": 14.1, "Mn": 8.0, "O": 11.2}}, "ground_state": {"method": "r²SCAN+U", "program": "our DFT code", "energy_above_hull_meV_per_atom": 0, "magnetic_order": "ferromagnetic", "kind_of_order_is_decided_in_this_method": false}, "notes_on_the_results": {"notes": ["The remaining notes are on the crystal's structure and ground state.", "The Mn ions lie on a symmetry axis and, by a rough count from the net moment, may have their d level partly filled, and no run started from a Jahn–Teller distortion that alternates from ion to ion. So r²SCAN+U could have missed a gap that needs such a distortion, or an order of the orbitals or charges.", "The ground state's Fermi level lies about 1.0 eV above a gap of about 0.4 eV, with 3 electrons between them for every 20 atoms.", "The crystal comes out as a metal with its U, which suits insulators: a U favours moments, and an order of charges or orbitals that would open a gap can be missed."]}, "run_times": {"this_property": ["Our DFT code, r²SCAN+U single point with Bader charges (20 atoms, 8×8×8 k-mesh, spin-polarised): 27 s on 16 vCPUs (AMD EPYC)."]}}